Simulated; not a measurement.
{"formula": "Fe2Ga2S5", "space_group": "P-3m1", "property": "phonon spectrum", "method": {"name": "harmonic phonons by finite displacements in r²SCAN+rVV10", "program": "The DFT code for the forces and phonopy 4.13 for the interpolation, with our own scripts for the force constants and sums", "known_error": "Our tests against measurement had no spectrum whose electrons changed their state."}, "notes": ["The remaining notes are on the crystal's structure and ground state.", "r²SCAN's large moments can open a gap in a chalcogenide or pnictide of Fe, Co or Ni that is really a metal, as FeSe is, though a real gap may also be over twice as wide.", "r²SCAN+rVV10 can choose the wrong magnetic order, or give one to a crystal that really has none."], "caution": "Some of these results are doubtful; see the notes after them.", "values": {"has_imaginary_modes": null, "highest_frequency_cm-1": null, "mean_frequency_cm-1": null, "zero_point_energy_meV_per_atom": null, "vibrational_entropy_J_per_K_mol_atoms": null, "isochoric_heat_capacity_J_per_K_mol_atoms": null}, "structure": {"cell": {"a": 3.625, "c": 14.944}, "sites": [["Fe", "2d", "1/3", "2/3", 0.0948], ["Ga", "2d", "1/3", "2/3", 0.6747], ["S", "1a", 0, 0, 0], ["S", "2d", "1/3", "2/3", 0.3935], ["S", "2d", "1/3", "2/3", 0.822]], "relaxed_in": "r²SCAN+rVV10", "starting_structure": "a calculated one from the Materials Project"}, "ground_state": {"method": "r²SCAN+rVV10", "program": "dft", "energy_above_hull_meV_per_atom": 51, "magnetic_order": "antiferromagnetic", "kind_of_order_is_decided_in_this_method": false}, "notes_on_the_results": {"notes": ["The spectrum isn't settled, since shifts of the atoms by about 0.003 Å changed the energy or the moments by more than harmonic forces allow.", "So the following numbers, which the forces give all the same, don't count as values. They may be far off, and show neither that the crystal is stable nor that it would distort. They were found by frozen waves at 6 distinct wavevectors, interpolated by phonopy from a superlattice that is at least 7 Å across. Its magnetic state has less symmetry than its space group, as has any distortion that comes with it, which can split modes, and where it makes two kinds of one named point, the softer is listed. The lowest mode is 945i cm⁻¹ at A.", "At Γ the optical modes are at 919i, 40, 41, 54, 79, 82, 90, 141, 159, 178, 182, 217, 218, 219, 261, 277, 287, 288, 292, 299, 307, 314, 419 and 428 cm⁻¹. That is without the field of a longitudinal wave, with which the highest is 432 cm⁻¹. The whole spectrum's top is 449 cm⁻¹.", "On the zone's boundary, where a wave doubles the cell, the lowest mode at each point is 945i cm⁻¹ at A, 672i cm⁻¹ at M and 633i cm⁻¹ at L.", "With every imaginary mode, which is 9.9% of all, taken as a real one of the same size, the sums over the zone give a mean frequency of 231 cm⁻¹, a zero-point energy of 43.0 meV per atom, and at 298 K an entropy of 28.1 and a heat capacity of 22.1 J/(K·mol of atoms).", "The remaining notes are on the crystal's structure and ground state.", "Another structure of this formula, one from the Materials Project in space group P6_3/mmc, lies 10 meV per atom below the crystal.", "The magnetic order is in doubt, since the runs that ranked the orders may have filled the orbitals differently.", "In its magnetic order, a distortion strains the crystal by up to 0.7% and shifts atoms by up to 0.04 Å, which is averaged out in the structure that is given."]}, "run_times": {"this_property": ["r²SCAN+rVV10 single point, 83 runs (spin-polarised): from 37 s (18 atoms, 192 k-points) to 3.5 min (36 atoms, 96 k-points) on 16 vCPUs (AMD EPYC), summing to 3.1 h.", "PBEsol+U single point, 6 runs (18 atoms, spin-polarised): from 8 s (15 k-points, light settings) to 40 s (40 k-points) on 4 vCPUs (AMD EPYC), summing to 2.6 min.", "PBEsol+U single point (18 atoms, 120 k-points, spin-polarised): 24 s on 16 vCPUs (AMD EPYC).", "PBEsol+U search for the lowest filling of the orbitals, 3 runs (18 atoms, 15 k-points, spin-polarised, light settings): 25 s to 3.2 min each on 4 vCPUs (AMD EPYC), summing to 5.0 min.", "PBEsol+U relaxation, 4 runs (18 atoms, spin-polarised): from 16 s (64 k-points, 2 steps) to 38 s (64 k-points, 7 steps) on 16 vCPUs (AMD EPYC), summing to 99 s.", "PBEsol+U single point with band energies, 2 runs (18 atoms, 120 k-points, spin-polarised): 23 s (bands at 21 k-points) and 54 s (bands at 147 k-points) on 16 vCPUs (AMD EPYC).", "PBEsol+U DFPT permittivity and Born charges with their ground state (18 atoms, 75 k-points, 384-point k-mesh for the field's response in a reduced basis, spin-polarised): 9.2 min on 32 vCPUs (Intel Xeon).", "phonopy, phonon spectrum and thermal properties from given force constants (9 atoms): 3 s on 4 vCPUs (Intel Xeon).", "Together these used 56 vCPU-hours."]}}